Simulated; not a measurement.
{"formula": "CdZr4(PO4)6", "space_group": "R-3", "property": "surface energy and band edges", "of": {"face": "(1 0 -1 4)", "termination": "half a plane of O, with ZrO2 at 0.20 Å beneath it as cut"}, "method": {"name": "r²SCAN on a slab", "program": "dft"}, "notes": ["The cut leaves half of one plane on each side, and a face that ends in a whole plane can have very different values.", "The cut breaks 7.1 Zr–O (2.05 to 2.17 Å) and 1.8 Cd–O (2.37 Å) bonds per nm², for the two new faces together.", "The slab is bare and stoichiometric. A learned potential (PET-OMat) chose its cut and starting positions, from which r²SCAN relaxed it.", "The remaining notes are on the crystal's structure and ground state.", "The gap in r²SCAN is typically 20 to 30% too narrow, by our tests."], "caution": "Some of these results are doubtful; see the notes after them.", "structure": {"cell": {"a": 8.901, "c": 22.205}, "sites": [["Cd", "3a", 0, 0, 0], ["Zr", "6c", 0, 0, 0.1479], ["Zr", "6c", 0, 0, 0.3643], ["P", "18f", 0.0113, 0.2936, 0.7463], ["O", "18f", 0.0123, 0.1974, 0.8037], ["O", "18f", 0.0259, 0.202, 0.6909], ["O", "18f", 0.028, 0.208, 0.4133], ["O", "18f", 0.0245, 0.8379, 0.9196]], "relaxed_in": "r²SCAN", "starting_structure": "a calculated one from the Materials Project", "slab": {"atoms": 105, "thickness_A": 13.5, "surface_cell": {"a": 8.9, "b": 12.67, "gamma": 90.0}}}, "values": {"surface_energy_J_per_m2": null, "ionisation_energy_eV": null, "electron_affinity_eV": null}, "ground_state": {"method": "r²SCAN", "program": "dft", "energy_above_hull_meV_per_atom": 0, "magnetic_order": "none"}, "notes_on_the_results": {"notes": ["More than 3.5 Å below the face, neighbouring atoms move 0.6 Å against each other as the slab relaxes, so it may no longer be a piece of this crystal. So its figures are unreliable, and none is given as a value."], "on_the_method": {"known_error": "None applies, since it gives no value."}}, "run_times": {"this_property": ["The learned potential PET-OMat, first guess at the structure, which DFT may not use (35 atoms): 12 s on 4 vCPUs (AMD EPYC).", "The learned potential PET-OMat, screening and relaxations of candidate slabs, 5 runs: from 2.7 min (at most 128 atoms, 1 face) to 16 min (at most 128 atoms, 9 faces) on 16 vCPUs, summing to 40 min.", "r²SCAN single point, 10 runs: from 11 s (70 atoms, 4 k-points, cell with vacuum) to 4.3 min (105 atoms, 42 k-points, cell with vacuum) on 16 vCPUs, summing to 11 min.", "r²SCAN single point, 4 runs (35 atoms, 36 k-points): 36 to 71 s each on 4 vCPUs (Intel Xeon), summing to 3.7 min.", "r²SCAN relaxation in a fixed cell, 5 runs (4 k-points, cell with vacuum): from 18 s (70 atoms, 6 steps) to 94 s (105 atoms, 9 steps) on 16 vCPUs, summing to 4.0 min.", "r²SCAN single point with band energies, 2 runs (105 atoms, 9 k-points, cell with vacuum): 70 s (bands at 8 k-points) and 72 s (bands at 17 k-points) on 16 vCPUs (Intel Xeon).", "r²SCAN single point with band energies (35 atoms, 16 k-points, bands at 1 k-point): 21 s on 4 vCPUs (Intel Xeon).", "HSE06 single point with band energies (35 atoms, 16 k-points, bands at 1 k-point): 17 s on 16 vCPUs (AMD EPYC).", "HSE06 single point, 2 runs (70 atoms, 4 k-points, cell with vacuum): 50 to 80 s each on 16 vCPUs (AMD EPYC).", "Together these used 16 vCPU-hours.", "These runs were for 4 cuts of its faces together."]}}